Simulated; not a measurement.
{"formula": "WFe2P12", "space_group": "Pbcn", "property": "Bader charges", "method": {"name": "r²SCAN, with Bader's analysis of the density", "program": "our DFT code", "known_error": "In our tests on over 100 crystals, our DFT code's and VASP's mean charges of an element differed by 0.01 e in the median, and by about 0.3 e at most, in perchlorates, where our DFT code's match a calculation with all the electrons."}, "notes": ["Sites are numbered by element in the order of the structure's list, and are given only where an element's atoms differ by 0.05 e or more.", "A Bader charge is not an oxidation state: in a salt it's usually smaller, and in an alloy it also counts how the atoms share the space.", "Our own script averages the atoms' charges, and gives any maximum of the density on a bond between two like atoms of a non-metal or metalloid to those atoms.", "Electrons between the atoms, as in an electride, count as an atom's unless the density has a maximum there.", "The values leave out spin–orbit coupling."], "caution": "The crystal's structure or ground state is in some doubt; see the notes after the results.", "values": {"mean_charges_e": {"W": 1.09, "Fe": 0.33, "P": -0.15}, "charges_of_unlike_sites_e": {"P1": -0.2, "P2": -0.19, "P3": -0.23, "P4": -0.17, "P5": -0.02, "P6": -0.06}, "mean_basin_volumes_Å3": {"W": 13.9, "Fe": 9.9, "P": 15.2}}, "structure": {"cell": {"a": 13.729, "b": 5.677, "c": 11.093}, "sites": [["W", "4c", 0, 0.0999, 0.25], ["Fe", "8d", 0.1505, 0.396, 0.5416], ["P", "8d", 0.0081, 0.246, 0.6016], ["P", "8d", 0.0872, 0.4375, 0.3556], ["P", "8d", 0.0916, 0.2353, 0.0611], ["P", "8d", 0.1685, 0.017, 0.8046], ["P", "8d", 0.1894, 0.3812, 0.7293], ["P", "8d", 0.2024, 0.0312, 0.5003]], "relaxed_in": "r²SCAN", "starting_structure": "a calculated one from the Materials Project"}, "ground_state": {"method": "r²SCAN", "program": "our DFT code", "energy_above_hull_meV_per_atom": 0, "magnetic_order": "none"}, "notes_on_the_results": {"notes": ["The remaining notes are on the crystal's structure and ground state.", "The ground state's bands, in r²SCAN, touch or overlap only slightly, and that functional can close a real gap."]}, "run_times": {"this_property": ["Our DFT code, r²SCAN single point with Bader charges (60 atoms, 120 k-points): 90 s on 16 vCPUs (AMD EPYC)."]}}